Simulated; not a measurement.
{"formula": "Al2SnO5", "space_group": "Cmcm", "property": "Seebeck coefficient against doping and temperature", "of": {"carriers": "holes"}, "method": {"name": "Boltzmann equation at a constant relaxation time, on HSE06's bands with spin–orbit coupling, as our own script fitted them to its levels and r²SCAN's", "program": "The DFT code and BoltzTraP2 26.3.1", "known_error": "In our only tests with gaps over 1 eV in r²SCAN, on three oxides and TiCoSb, whose gaps reach 2.2 eV, it fell short of all 14 measured coefficients, typically by a third."}, "notes": ["BoltzTraP2 interpolated the bands from 459 k-points that symmetry leaves distinct, and misses further points near the edges by about 1 meV.", "Each mass is that of one parabolic band with as many holes and the same conductivity or Seebeck coefficient.", "The values without an axis are for grains of all orientations side by side.", "While one sign of carrier conducts, the coefficient depends on how the relaxation time changes with energy, and not on its length. The second set of values has scattering in proportion to the density of states, which in doped crystals missed measurements by more, nearly always falling short, and sometimes had the wrong sign.", "Doping only moves the Fermi level in the static crystal's bands, which is crude at 10²¹ per cm³. Phonon drag and polarons are left out, and whether the crystal can be so doped or so heated isn't calculated.", "The remaining notes are on the crystal's structure and ground state.", "The gap in r²SCAN is typically 20 to 30% too narrow, by our tests."], "caution": "Some of these results are doubtful; see the notes after them.", "structure": {"cell": {"a": 3.637, "b": 9.571, "c": 10.057}, "sites": [["Al", "8f", 0, 0.1361, 0.0528], ["Sn", "4c", 0, 0.8133, 0.25], ["O", "4c", 0, 0.2226, 0.25], ["O", "8f", 0, 0.0435, 0.6097], ["O", "8f", 0, 0.3102, 0.5659]], "relaxed_in": "r²SCAN", "starting_structure": "a calculated one from the Alexandria database"}, "values": {"net_doping_per_cm3": [1e+18, 1e+19, 1e+20, 1e+21], "seebeck_coefficient_microvolt_per_K": {"300 K": [748, 550, 352, 162], "600 K": [822, 624, 425, 230], "900 K": [864, 665, 467, 270]}, "seebeck_coefficient_with_scattering_by_density_of_states_microvolt_per_K": {"300 K": [692, 494, 298, 115], "600 K": [779, 580, 382, 189], "900 K": [828, 630, 432, 236]}, "seebeck_coefficient_by_axis_microvolt_per_K": {"a": {"300 K": [787, 589, 390, 187], "600 K": [842, 644, 446, 248], "900 K": [885, 687, 489, 292]}, "b": {"300 K": [747, 549, 351, 159], "600 K": [832, 634, 436, 242], "900 K": [881, 683, 485, 289]}, "c": {"300 K": [740, 541, 344, 156], "600 K": [813, 615, 416, 221], "900 K": [851, 653, 454, 257]}}, "conductivity_over_relaxation_time_1e18_per_ohm_m_s": {"300 K": [0.015, 0.15, 1.4, 13], "600 K": [0.0097, 0.097, 0.96, 9.0], "900 K": [0.0072, 0.072, 0.72, 6.8]}, "conductivity_over_relaxation_time_by_axis_1e18_per_ohm_m_s": {"a": {"300 K": [0.0069, 0.069, 0.7, 7.3], "600 K": [0.0058, 0.058, 0.57, 5.5], "900 K": [0.0047, 0.047, 0.47, 4.6]}, "b": {"300 K": [0.0068, 0.068, 0.68, 6.1], "600 K": [0.0047, 0.047, 0.46, 4.3], "900 K": [0.0037, 0.037, 0.37, 3.6]}, "c": {"300 K": [0.03, 0.3, 2.9, 26], "600 K": [0.019, 0.19, 1.9, 17], "900 K": [0.013, 0.13, 1.3, 12]}}, "fermi_level_below_the_valence_band_top_eV": {"300 K": [-0.16, -0.11, -0.04, 0.03], "600 K": [-0.39, -0.27, -0.15, -0.03], "900 K": [-0.64, -0.46, -0.28, -0.1]}, "conductivity_mass_in_electron_masses": {"300 K": [1.9, 1.9, 2.0, 2.2], "600 K": [2.9, 2.9, 2.9, 3.1], "900 K": [3.9, 3.9, 3.9, 4.1]}, "seebeck_mass_in_electron_masses": {"300 K": [7.2, 7.2, 7.2, 6.8], "600 K": [6.4, 6.4, 6.3, 6.2], "900 K": [5.9, 5.9, 5.9, 5.8]}, "highest_power_factor_over_relaxation_time_1e10_W_per_m_K2_s": {"300 K": 34, "600 K": 47, "900 K": 50}, "doping_at_that_power_factor_per_cm3": {"300 K": 9e+20, "600 K": 1e+21, "900 K": 1e+21}, "seebeck_coefficient_at_that_power_factor_microvolt_per_K": {"300 K": 174, "600 K": 230, "900 K": 270}, "gap_of_these_bands_eV": 5.1}, "ground_state": {"method": "r²SCAN", "program": "dft", "energy_above_hull_meV_per_atom": 98, "magnetic_order": "none"}, "notes_on_the_results": {"notes": ["The bands are r²SCAN's, corrected by a fit to HSE06's own levels at 60 k-points. Near the edges the fit misses a point that is left out of it by about 9 meV, on average.", "The bands have a gap of 5.10 eV, against a gap of 4.06 eV in r²SCAN with spin–orbit coupling.", "Within 0.3 eV of their top, the valence bands have maxima at the zone-boundary point k = (0, 1, 0) (one valley), at a point near k = (0.38, 0.01, 0.22) (4 valleys, 0.02 eV lower), at a point near k = (0.42, 0.01, 0.5) (2 valleys, 0.06 eV lower), at a point near k = (0.3, 0, 0) (2 valleys, 0.15 eV lower) and further off at other points. Here k is in the reciprocal axes of the conventional cell. Near the valence band's top the fit misses one of HSE06's own levels by 50 meV, so a valley there may be only the fit's, and the holes' masses and coefficients may be well off. Valleys with a barrier of under 15 meV between them count as one.", "The highest power factor is sought among the dopings of 10¹⁷ to 10²¹ per cm³ that give the coefficient the carriers' own sign, and leave the Fermi level within 0.5 eV of the gap. At 600 and 900 K it is still rising at one of those limits."]}, "run_times": {"this_property": ["r²SCAN+SOC single point with band energies, 7 runs (16 atoms, 80 k-points): from 10 s (bands at 11 k-points) to 31 s (bands at 109 k-points) on 16 vCPUs (AMD EPYC), summing to 2.5 min.", "Gaussian-process model of a hybrid's correction to the bands, 4 runs: 2 to 7 s each on 4 vCPUs (Intel Xeon), summing to 17 s.", "HSE06+SOC single point with band energies, 3 runs (16 atoms, 24 k-points, light settings): from 54 s to 61 s (both of those: bands at 15 k-points) on 16 vCPUs (AMD EPYC), summing to 2.9 min.", "BoltzTraP2, band interpolation and Boltzmann transport (16 atoms, 13 bands, 459 irreducible k-points): 7 s on 4 vCPUs (Intel Xeon).", "BoltzTraP2, band interpolation and search for valleys (16 atoms, 13 bands, 459 irreducible k-points): 4 s on 4 vCPUs (Intel Xeon).", "Together these used 88 vCPU-minutes."]}}